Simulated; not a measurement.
{"formula": "Fe2O(BO3)", "space_group": "P2_1/c", "property": "refractive index and optical absorption", "method": {"name": "r²SCAN+U by independent particles, moved to HSE06's gap, without excitons, local fields, phonons or spin–orbit coupling", "program": "dft", "known_error": "We have no test on magnets, and in our tests on 54 other crystals with direct gaps over 1.2 eV, it missed the refractive index measured below the gap by 3% on average."}, "notes": ["Those differ slightly, which adds to the error of any difference between the runs, and can by itself fail a check.", "In a magnet one shift for all transitions is crude, and those within an ion's own shell, which colour many such crystals, are missing.", "The onsets share the error of HSE06's gap. In our tests on 44 magnetic insulators of 3d metals, HSE06 missed the measured gap, mostly an edge of absorption, by 0.7 eV on average, and was usually too wide.", "The remaining notes are on the crystal's structure and ground state.", "In our tests on oxides, the gap in r²SCAN with a U missed measured ones by 0.5 eV on average, and was about as often too wide as too narrow.", "r²SCAN+U can choose the wrong magnetic order, or give one to a crystal that really has none.", "With a U, an order of the d orbitals can distort a crystal far more than it really does."], "caution": "The crystal's structure or ground state is in some doubt; see the notes after the results.", "values": {"refractive_index_at_long_wavelengths": 2.14, "electronic_permittivity": 4.59, "refractive_index_at_589_nm": 2.21, "refractive_index_at_589_nm_by_polarisation": {"at 9° from a": 2.17, "along b": 2.2, "nearly perpendicular to the ab plane": 2.27}, "birefringence_at_long_wavelengths": 0.13, "birefringence_at_589_nm": 0.099, "abbe_number": null, "onset_of_direct_absorption_at_1_per_μm_eV": 1.4, "onset_above_band_gap_eV": 0.01, "onset_of_direct_absorption_at_10_per_μm_eV": 1.52, "direct_absorption_at_589_nm_per_μm": 0, "efficiency_of_an_ideal_solar_cell_0.5_μm_thick_by_direct_absorption_percent": 25.4}, "structure": {"cell": {"a": 3.13, "b": 9.356, "c": 10.026, "beta": 108.17}, "sites": [["Fe", "4e", 0.0502, 0.1027, 0.3118], ["Fe", "4e", 0.3216, 0.6177, 0.5659], ["B", "4e", 0.36, 0.1672, 0.6297], ["O", "4e", 0.1341, 0.5041, 0.3869], ["O", "4e", 0.2413, 0.2432, 0.5041], ["O", "4e", 0.3695, 0.0233, 0.6294], ["O", "4e", 0.4715, 0.2414, 0.7568]], "relaxed_in": "r²SCAN+U (U = 2.5 eV on Fe)", "starting_structure": "a calculated one from the Materials Project"}, "ground_state": {"method": "r²SCAN+U", "program": "dft", "energy_above_hull_meV_per_atom": 25, "magnetic_order": "antiferromagnetic"}, "notes_on_the_results": {"notes": ["Every transition is moved up by 0.45 eV, which makes the least direct gap 1.40 eV, as in HSE06. That is also its band gap, to within 0.02 eV.", "The transition across r²SCAN+U's least direct gap is weak: its Kane energy 2|p|²/m is 0.02 eV, as a mean over polarisations. Several states lie at each end, and the Kane energy is summed over those at one end. No transition at that point up to 3.0 eV higher has a mean Kane energy of 1 eV.", "The polarisations' onsets lie close together: their spread, from where one reaches 1 per μm to where all do, is 0.04 eV.", "Up to 8 eV, the mean ε₂, smoothed, has peaks of 2.1 at 1.5 eV, 1.9 at 2.9 eV, 2.3 at 3.9 eV and 3.2 at 6.1 eV.", "The mean index rises by 0.3071 from 656 to 486 nm, for an Abbe number of 4.0, which doesn't count, since the crystal absorbs at or near those wavelengths.", "Sunlight (AM1.5G) offers 33.2 mA/cm² above the band gap of 1.39 eV, of which a film 500 nm thick on a mirror, with no reflection at its front, absorbs 25.3. With only the radiative loss of a perfect absorber with that gap, a film's efficiency would be 25.4%.", "The remaining notes are on the crystal's structure and ground state.", "The crystal's relaxation began in space group Pnma with 28 atoms in the primitive cell, and didn't keep that symmetry.", "The crystal lies 25 meV per atom above another structure of this formula, one from the Materials Project in space group P2_1/c too but with its atoms arranged differently.", "In rougher runs, whose k-points may differ, another magnetic order has nearly the lowest one's energy, and a gap in r²SCAN+U that is about 0.6 eV narrower."]}, "run_times": {"this_property": ["HSE06 single point with band energies (56 atoms, 16 k-points, bands at 4 k-points, spin-polarised): 2.1 min on 32 vCPUs (AMD EPYC).", "PBEsol+U single point, 2 runs (56 atoms, 6 k-points, spin-polarised): 12 to 17 s each on 4 vCPUs (AMD EPYC).", "PBEsol+U search for the lowest filling of the orbitals (56 atoms, 6 k-points, spin-polarised, light settings): 2.5 min on 16 vCPUs (AMD EPYC).", "HSE06 single point with band energies (56 atoms, 16 k-points, bands at 4 k-points, spin-polarised): 16 min on 32 vCPUs (AMD EPYC).", "r²SCAN+U single point with independent-particle optics, 2 runs (56 atoms, 72 k-points, spin-polarised): 2.1 min (1 k-point for the optics, 147 empty bands) and 2.5 h (215 empty bands) on 16 vCPUs (AMD EPYC).", "Together these used 51 vCPU-hours."]}}